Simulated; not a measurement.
{"step": "IrCp(CO)2* → Ir(CO)2* + (Cp)*", "covered_by": "(Cp)*, 2 in the cell, or 1.2 a nm²", "abbreviations": {"Cp": "cyclopentadienyl, C5H5"}, "face": "Ir(111)", "about": "Part of a network of reactions for the thermal atomic layer deposition of Ir on itself. The slab was cut from the crystal at rev-vdW-DF2's lattice (a = 3.859 Å), and is 11.1 Å thick, with its lowest 67% of atoms held. In rev-vdW-DF2's tests of this slab with Cl, CO and an adatom, a finer k-mesh than the energies' moved an energy of adsorption by up to 0.02 eV (1.0%), a wider cell (where the site was the same) by 0.05 eV (2.3%), and more held layers by 0.06 eV (2.9%), where the percentages are of those energies' mean size.", "method": "Plane-wave PAW DFT in our DFT code. rev-vdW-DF2 made the structures and vibrations, from starts that learned potentials proposed, and r²SCAN+rVV10, optB88-vdW and RPBE are single points on those structures. optB88-vdW is close kin to rev-vdW-DF2, so their agreement shows little. RPBE has no dispersion, so it binds large fragments too weakly, to the slab and to each other. A star marks what is adsorbed. Energies are electronic, with no zero-point energy unless they say so. PET-MAD ran with D3 dispersion. The slab is Ir150, with its lowest 100 atoms held, in a cell of 1.61 nm² by 30 Å, with a dipole correction. Its k-mesh is 2×2 shifted for structures and 3×3 shifted for energies, which are extrapolated from a Gaussian smearing of 0.2 eV. Each energy had a search for lower electronic states. rev-vdW-DF2's also tested for a magnet, and the other methods have spin only where it found one. In a bond or a structure the slab's atoms are marked (s) and the layer's (l), and z is from the slab's highest atom under the layer alone. Atoms count as bonded within 1.22 times the sum of their covalent radii plus 0.1 Å, and hollows of different stacking aren't told apart. Wavenumbers are with the slab held still, so by the reduced mass the stretch of a bond to one of its atoms is too low, by up to about half where that atom is much the lighter. The layer is held still too, so the stretch of a heavy atom's bond to one of its light atoms can be several times too low. The layer's copies are spectators, and whatever the equation names is added to them. Every structure has that same count, which stay whole on the slab but are arranged anew, and its energy is taken against the layer alone, as its own search arranged it, which needn't be the lowest way. What is added can squeeze the spectators into the rest of a small cell, which can cost more than on a wide face at this coverage. Only a metal atom that is added, bare or in a complex, may bond to spectators, and not if one of its ligands is their like. Any other bond to one counts as another species, and so as another step. Whether such a layer would form, or last at a process's temperature, isn't tested here. Each reactant and product is at its lowest found, in a cell of its own with the whole layer. But IrCp(CO)2* was sought by landing the free molecule, so a lower form may lie behind a barrier. A path may pass through such a form, and the values still count from the given one.", "the_layer_alone_in_rev-vdW-DF2": {"copies_by_their_bonds": {"C to 1 Ir (×5)": 2}}, "search": "The learned potential PET-MAD began 32 scans, tried tops in 96 further arrangements of the spectators, and refined the lowest. DFT tried 3 of its lowest paths, and a lower one may exist. Moves between sites, of the spectators too, are taken to be faster than the step.", "known_errors": ["Against 15 barriers of small molecules on Ru, Rh, Ir and NiAl, derived from measurements (three are those of functionals that match molecular beams, one of them RPBE), the mean absolute error was 0.41 eV (46% of the mean size) in rev-vdW-DF2, 0.50 (55%) in r²SCAN+rVV10, 0.35 (39%) in optB88-vdW and 0.16 (18%) in RPBE. On average rev-vdW-DF2 put the 7 from the gas 0.56 eV (77%) too low, the 5 splittings on the surface 0.29 eV (31%) too low and the 3 recombinations 0.28 eV (22%) too high. In rev-vdW-DF2, 29 differences between them of over 0.2 eV (0.87 on average) were 58% off, and 86% had the right sign. So rev-vdW-DF2 missed our pass mark (0.2 eV and 25%, with differences under 50% off and 85% right in sign). RPBE met it. Trends between faces are barely tested. No measured case had a halogen, a precursor or a large ligand, or was on Mo or a silicide.", "In all 26 whole reactions that were checked against tabulated enthalpies (of metal halides, carbonyls and RuO₄), all four methods put the way from the gaseous precursor to the film too far uphill, by a mean 1.6 to 1.9 eV a molecule (47% to 57% of the mean size). Their spread doesn't show this error, and how it's shared among the steps is unknown.", "That check is of clean faces. Among spectators only two values were checked, water's binding among O on Ru and CO's barrier to burning among O on Rh (with 0.44 of a layer, against the measured 0.5), and the mean absolute error was 0.18 eV (20% of the mean size) in rev-vdW-DF2, 0.33 (37%) in r²SCAN+rVV10, 0.18 (21%) in optB88-vdW and 0.27 (30%) in RPBE. These are too few for a pass.", "A lower arrangement may exist. A fragment that is no step's reactant has seldom had such a start.", "Of 161 random states and tops on covered faces, a search twice as long from another seed found one lower by over 0.1 eV for 29 (18%), by 1.12 eV at most, and only a higher one for 25. It found one for 1 of the 2 that had none.", "In 14 random cases with no spin in the narrower cells, VASP's r²SCAN+rVV10 gave the saddles' heights over their two ends within 0.008 eV of this program's on average (1.0% of their mean size), and 0.04 eV at worst."], "outcome": "The top is a saddle that was converged on DFT's forces, with a negative curvature along its mode. DFT relaxations from its two sides gave the structures before and after it. Those could stop at 0.05 eV/Å, so either may be a shelf and no true minimum.", "top_above_the_reactants_eV": {"covered": {"rev-vdW-DF2": 0.51, "r²SCAN+rVV10": 0.52, "optB88-vdW": 0.52, "RPBE": 0.54, "range": "0.03 eV, 6% of their mean size (0.01 eV without RPBE)"}, "clean": {"rev-vdW-DF2": 0.41, "r²SCAN+rVV10": 0.41, "optB88-vdW": 0.43, "RPBE": 0.43}}, "top_above_the_free_molecule_eV": {"covered": {"rev-vdW-DF2": -2.83, "r²SCAN+rVV10": -3.31, "optB88-vdW": -2.77, "RPBE": -0.54, "range": "2.77 eV, 117% of their mean size (0.54 eV without RPBE)", "signs": "agree"}, "clean": {"rev-vdW-DF2": -3.15, "r²SCAN+rVV10": -3.68, "optB88-vdW": -3.02, "RPBE": -0.93}}, "rise_of_the_top_from_the_clean_face_eV": {"rev-vdW-DF2": 0.32, "r²SCAN+rVV10": 0.37, "optB88-vdW": 0.25, "RPBE": 0.39, "range": "0.14 eV, 42% of their mean size (0.12 eV without RPBE)", "signs": "agree"}, "entrance": "PET-MAD pressed the molecule through the layer onto the slab and lifted it off in several ways, and DFT relaxed only the highest point of the lowest one or two, with the height of its centre held and springs that keep its bonds from stretching far, which can raise it. A point whose layer then moved by over 0.8 Å is passed over, so the easiest way in may be lower. It lay 4.0 Å from the slab, and at -0.31 eV against the free molecule in rev-vdW-DF2. So no clear barrier over the gas was seen, but the potential may hide one further in.", "rates": {"about": "By transition-state theory, at kT/h over the highest in free energy of the top and the two sides, with no tunnelling, diffusion or count of equivalent paths. Where two fragments meet, a constant is per site, and is to be multiplied by both coverages. The adsorbate's atoms vibrate harmonically on a rigid slab, with imaginary modes and those under 50 cm⁻¹ raised to that, which understates the entropy of what is loosely bound. They leave out the layer's own vibrations and the entropy of its arrangements. The products apart have no energy here, so no rise to them is counted.", "°C": [200, 300, 400], "forward": {"rev-vdW-DF2_zero_point_change_to_the_top_eV": -0.07, "rev-vdW-DF2_prefactor_over_the_top_at_300_°C_per_s": "2.1e+13", "log10_rate_constant_per_s": {"rev-vdW-DF2": [8.6, 9.5, 10.1], "r²SCAN+rVV10": [8.4, 9.3, 10.0], "optB88-vdW": [8.4, 9.3, 10.0], "RPBE": [8.2, 9.1, 9.8], "range": [0.4, 0.4, 0.3], "range_without_RPBE": [0.2, 0.2, 0.1]}}, "from_the_gas": {"about": "Of an ideal gas that is trapped at every collision, and then either leaves or takes this step, on 15 sites a nm². It assumes a free way to where the path begins, which may be a ready hole in the layer, so the real chance may be orders of magnitude lower.", "collisions_per_site_and_s_at_10_Pa": [4600.0, 4100.0, 3800.0], "log10_chance_per_collision_if_the_way_in_is_free": {"rev-vdW-DF2": [0.0, 0.0, 0.0], "r²SCAN+rVV10": [0.0, 0.0, 0.0], "optB88-vdW": [0.0, 0.0, 0.0], "RPBE": [-0.2, -0.8, -1.4], "range": [0.2, 0.8, 1.4], "range_without_RPBE": [0.0, 0.0, 0.0]}}}, "in_rev-vdW-DF2": {"apart": {"IrCp(CO)2*": "Ir to 3 Ir; C to 1 Ir (×5)"}, "along_the_path": {"before": {"eV_against_the_top_on_the_structures_mesh": -0.28, "parting_Ir1–C8_Å": 2.16, "bonded": "Ir to 3 Ir; C to 1 Ir (×5)"}, "top": {"eV_against_the_top_on_the_structures_mesh": 0.0, "parting_Ir1–C8_Å": 2.6, "bonded": "Ir to 3 Ir; C to 1 Ir (×5)"}, "after": {"eV_against_the_top_on_the_structures_mesh": -0.46, "parting_Ir1–C8_Å": 3.2, "bonded": "Ir to 3 Ir; C to 1 Ir (×6)"}}, "at_the_top": {"bonds_to_the_slab_Å": {"Ir1–Ir(s)": [2.6, 2.62, 2.72], "C2–Ir(s)": [2.19], "C4–Ir(s)": [2.14], "C6–Ir(s)": [2.19], "C10–Ir(s)": [2.25], "C14–Ir(s)": [2.06]}, "own_bonds_Å": {"C2–C4": 1.49, "C4–C6": 1.52, "C6–C8": 1.46, "C2–C10": 1.45, "C8–C10": 1.45, "Ir1–C12": 1.86, "C12–O13": 1.17, "Ir1–C14": 1.97, "C14–O15": 1.19}, "bader_charge_e": -0.46, "bader_charges_e": {"Ir1": 0.28, "C2": -0.09, "C4": -0.08, "C6": -0.09, "C8": -0.09, "C10": -0.07, "C12": 0.85, "O13": -1.12, "C14": 0.79, "O15": -1.12}, "work_function_eV": {"the_layer_alone": 4.5, "with_it": 4.55}, "wavenumbers_cm-1": "136i 39 55 63 73 86 139 155 176 199 221 341 370 379 420 431 456 469 506 514 583 621 738 761 821 846 883 900 912 929 972 1001 1022 1190 1210 1260 1303 1316 1738 1921 2866 2978 3048 3052 3104", "to_the_nearest_spectators_Å": ["H11–H(l) 2.54", "C12–H(l) 2.86"], "structure_Å": "Ir1 0.00 0.00 1.95; C2 4.77 0.01 1.96; H3 5.69 0.50 2.28; C4 4.65 -1.47 1.90; H5 5.30 -2.05 2.58; C6 3.16 -1.74 2.00; H7 2.83 -2.66 2.49; C8 2.52 -0.49 2.38; H9 1.78 -0.45 3.21; C10 3.46 0.60 2.16; H11 3.28 1.60 2.54; C12 -0.69 0.76 3.50; O13 -1.17 1.28 4.42; C14 -0.38 -1.93 2.00; O15 -0.62 -2.78 2.81; Ir(s) -0.11 -1.86 -0.03; Ir(s) -1.47 0.56 -0.15; Ir(s) 1.30 0.58 -0.22; Ir(s) 4.03 0.62 -0.02; Ir(s) 5.36 -1.84 -0.08; Ir(s) 2.64 -1.84 -0.12; H(l) 4.00 4.04 2.49; H(l) -2.51 2.75 2.55"}}, "doubts": ["Some of these results are doubtful; see the notes after them."], "notes_on_the_results": {"doubts": ["IrCp(CO)2* has a ring that lies on the surface, and holds its Ir by only one carbon, so it's well on the way to splitting.", "IrCp(CO)2* on the clean face has a ring that lies on the slab, and holds its Ir by only one carbon, so it's well on the way to splitting."]}, "run_times": ["a search for a fragment's layers with the learned potential PET-MAD (230 atoms): 4,885 s on 16 vCPUs (AMD EPYC).", "anneals by molecular dynamics, and relaxations with a learned potential, and not DFT (170 atoms): 148 s on one shared H100.", "relaxations with a learned potential, and not DFT (170 atoms): 1 s on one shared H100.", "rev-vdW-DF2 relaxation of a slab in our DFT code, 4 runs (170 atoms): 290 to 382 s each on 16 vCPUs (AMD EPYC).", "a run of our DFT code that needed more memory, 2 runs (170 to 185 atoms): 299 to 323 s each on 16 vCPUs (AMD EPYC).", "rev-vdW-DF2 single point on a slab in our DFT code, with a search for lower electronic states, 2 runs (170 to 185 atoms): 1,182 to 3,215 s each on 32 vCPUs (AMD EPYC, Intel Xeon).", "a search for a fragment's poses with the learned potential PET-MAD (165 atoms): 2,507 s on 16 vCPUs (AMD EPYC).", "a search for a step's saddles with the learned potential PET-MAD, 2 runs (165 to 185 atoms): 1,929 to 4,086 s each on 16 vCPUs (AMD EPYC, Intel Xeon).", "a search for a fragment's poses among spectators with the learned potential PET-MAD (185 atoms): 3,003 s on 16 vCPUs (Intel Xeon).", "rev-vdW-DF2 search for a saddle and its ends in our DFT code, with the learned potential PET-MAD choosing the steps (185 atoms): 3,344 s on 16 vCPUs (Intel Xeon).", "r²SCAN+rVV10 single point on a slab in our DFT code, with a search for lower electronic states, 2 runs (170 to 185 atoms): 847 to 1,471 s each on 16 vCPUs (AMD EPYC, Intel Xeon).", "optB88-vdW single point on a slab in our DFT code, with a search for lower electronic states, 2 runs (170 to 185 atoms): 274 to 925 s each on 16 vCPUs (AMD EPYC, Intel Xeon).", "RPBE single point on a slab in our DFT code, with a search for lower electronic states, 2 runs (170 to 185 atoms): 187 to 286 s each on 16 vCPUs (AMD EPYC).", "rev-vdW-DF2 single point on a slab in our DFT code, with a search for lower electronic states (170 atoms): 249 s on 16 vCPUs (Intel Xeon).", "rev-vdW-DF2 force constants of an adsorbate by finite differences in our DFT code, 3 runs (185 atoms): 2,325 to 3,024 s each on 16 vCPUs (Intel Xeon)."]}